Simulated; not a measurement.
{"formula": "C10H10Cl6OZr", "space_group": "P-1", "property": "relaxed structure and formation energy", "method": {"name": "r²SCAN+rVV10", "program": "dft", "known_error": "On molecular and organic crystals with hydrogen in our tests, none with a Hubbard U, it put 14 formation energies 0.1 eV per atom below their measured enthalpies, and made volumes 5% too small, on average. Its competing phases and elements may have used any of our builds. Put on one zero, their energies agreed within 0.13 meV per atom in nine of ten, but about one magnetic run in fifty ended in another state."}, "notes": ["A learned potential took the relaxation's first steps, and DFT finished it. No distortion of lower symmetry was looked for, except any that an order of spins or orbitals brings, so the crystal may be unstable against one.", "The hull is built from a list of measured and predicted phases of these elements, in the same method. Most of those were relaxed by a learned potential and then loosely by DFT, which in a few left the potential's cell as it was.", "In our tests the cohesive energies of 22 transition metals missed by 0.4 eV per atom on average, and a compound carries its elements' errors in proportion.", "The formation energy leaves out zero-point energy, which matters with so much hydrogen.", "The cohesive energy is relative to free atoms, and not to free molecules.", "An organic compound can lie far above the hull and still keep, since its bonds change only over high barriers.", "The groups are judged by their atoms' distances, and leave out bonds to metals.", "A label such as H1 counts that element's sites, in the structure's order.", "Our list of phases has no other structure of this formula, so none was compared.", "In a crystal of molecules, the gap in r²SCAN+rVV10 was typically 35 to 45% narrower than by G₀W₀ in our tests."], "structure": {"cell": {"a": 9.188, "b": 9.608, "c": 9.963, "alpha": 65.28, "beta": 74.63, "gamma": 85.19}, "sites": [["Zr", "2i", 0.1698, 0.1587, 0.4218], ["H", "2i", 0.0422, 0.1658, 0.8322], ["H", "2i", 0.105, 0.1791, 0.0557], ["H", "2i", 0.1819, 0.7053, 0.2509], ["H", "2i", 0.1646, 0.4686, 0.7366], ["H", "2i", 0.2701, 0.6375, 0.6145], ["H", "2i", 0.3147, 0.4184, 0.9132], ["H", "2i", 0.352, 0.5684, 0.1143], ["H", "2i", 0.4174, 0.5907, 0.7921], ["H", "2i", 0.3957, 0.9176, 0.1987], ["H", "2i", 0.4946, 0.9087, 0.3365], ["C", "2i", 0.0061, 0.2328, 0.018], ["C", "2i", 0.0294, 0.774, 0.1054], ["C", "2i", 0.0803, 0.6641, 0.7763], ["C", "2i", 0.0899, 0.6867, 0.9068], ["C", "2i", 0.1574, 0.7009, 0.1522], ["C", "2i", 0.2086, 0.5726, 0.7334], ["C", "2i", 0.2196, 0.6153, 0.9513], ["C", "2i", 0.2535, 0.6224, 0.0761], ["C", "2i", 0.3029, 0.541, 0.8486], ["C", "2i", 0.4896, 0.8709, 0.2492], ["O", "2i", 0.0215, 0.2875, 0.2932], ["Cl", "2i", 0.0815, 0.9386, 0.3635], ["Cl", "2i", 0.204, 0.3537, 0.4982], ["Cl", "2i", 0.302, 0.964, 0.5859], ["Cl", "2i", 0.3418, 0.0629, 0.8989], ["Cl", "2i", 0.3722, 0.2257, 0.1959], ["Cl", "2i", 0.4675, 0.6677, 0.3356]], "relaxed_in": "r²SCAN+rVV10", "before_relaxation": {"source": "a measured one from the Crystallography Open Database", "space_group": "P-1", "cell": {"a": 9.389, "b": 9.676, "c": 10.123, "alpha": 66.44, "beta": 74.06, "gamma": 86.43}, "sites": [["Zr", "2i", 0.1628, 0.1634, 0.4173], ["H", "2i", 0.0389, 0.1795, 0.8424], ["H", "2i", 0.0936, 0.1939, 0.0476], ["H", "2i", 0.165, 0.7037, 0.2327], ["H", "2i", 0.178, 0.4889, 0.7281], ["H", "2i", 0.2745, 0.6449, 0.6214], ["H", "2i", 0.3091, 0.4463, 0.8932], ["H", "2i", 0.3286, 0.5811, 0.1008], ["H", "2i", 0.4029, 0.6042, 0.7885], ["H", "2i", 0.4107, 0.918, 0.2053], ["H", "2i", 0.498, 0.9102, 0.3231], ["C", "2i", 0.0073, 0.2366, 0.0189], ["C", "2i", 0.0237, 0.7693, 0.1027], ["C", "2i", 0.0848, 0.6719, 0.7696], ["C", "2i", 0.0903, 0.6934, 0.9006], ["C", "2i", 0.1468, 0.7006, 0.146], ["C", "2i", 0.2131, 0.5852, 0.7242], ["C", "2i", 0.216, 0.6246, 0.9428], ["C", "2i", 0.245, 0.6274, 0.0687], ["C", "2i", 0.3016, 0.556, 0.8386], ["C", "2i", 0.4961, 0.8742, 0.2448], ["O", "2i", 0.013, 0.2821, 0.2985], ["Cl", "2i", 0.0785, 0.9403, 0.3649], ["Cl", "2i", 0.1937, 0.3605, 0.4885], ["Cl", "2i", 0.2985, 0.984, 0.5698], ["Cl", "2i", 0.3416, 0.0611, 0.8993], ["Cl", "2i", 0.3567, 0.2334, 0.1909], ["Cl", "2i", 0.4699, 0.6768, 0.3262]]}}, "values": {"formation_energy_eV_per_atom": -0.556, "energy_above_hull_meV_per_atom": 117, "cohesive_energy_eV_per_atom": 4.74, "band_gap_eV": 2.98, "gap_is_direct": false, "least_direct_gap_eV": 3.0, "density_g_per_cm3": 1.94, "volume_Å3_per_atom": 13.75, "magnetic_order": "none", "covalent_groups_of_non_metals_per_formula_unit": {"C9H8O": 1, "CH2Cl2": 1}, "dimensions_of_bonding": 0, "is_polar": false, "nearest_neighbours_Å": {"H–C": 1.08, "C–O": 1.25, "C–C": 1.38, "C–Cl": 1.77, "Zr–O": 2.09, "Zr–Cl": 2.37}, "neighbours": {"Zr": "1 O at 2.09 Å and 5 Cl at 2.37 to 2.65 Å [ZrOCl₅ octahedron, uneven bonds, angles 79 to 100°]", "H1, H2, H3, H4, H5, H6, H7, H8, H9 and H10": "1 C at 1.08 to 1.09 Å", "C1, C2, C5 and C8": "1 H at 1.08 Å and 2 C at 1.38 to 1.40 Å (C–C–C 118 to 122°)", "C3": "1 O at 1.25 Å and 2 C at 1.43 and 1.49 Å", "C4 and C7": "3 C at 1.39 to 1.50 Å", "C6 and C9": "2 H at 1.09 Å (106 to 107° apart) and 2 C at 1.49 to 1.53 Å (C–C–C 105°)", "C10": "2 H at 1.08 Å (113° apart) and 2 Cl at 1.77 and 1.78 Å (Cl–C–Cl 113°)", "O": "1 C at 1.25 Å and 1 Zr at 2.09 Å (C–O–Zr 167°)", "Cl1": "2 Zr at 2.62 and 2.65 Å (101° apart)", "Cl2, Cl3 and Cl5": "1 Zr at 2.37 to 2.40 Å", "Cl4 and Cl6": "1 C at 1.77 to 1.78 Å"}, "lowest_mixture_of_other_formulas": [{"formula": "C", "share_of_atoms": 0.304}, {"formula": "CH4", "space_group": "I-43m", "share_of_atoms": 0.268, "formation_energy_eV_per_atom": -0.258, "structure_is_from": "the Materials Project"}, {"formula": "ZrCl4", "space_group": "P2/c", "share_of_atoms": 0.179, "formation_energy_eV_per_atom": -2.161, "structure_is_from": "the Materials Project"}, {"formula": "(H3O)Cl", "space_group": "R3m", "share_of_atoms": 0.179, "formation_energy_eV_per_atom": -0.969, "structure_is_from": "the Materials Project"}, {"formula": "HCl", "space_group": "Cmc2_1", "share_of_atoms": 0.071, "formation_energy_eV_per_atom": -0.632, "structure_is_from": "the Materials Project"}], "energy_above_that_mixture_meV_per_atom": 117}, "measured": ["Measured at 123 K: a = 9.389 Å, b = 9.676 Å, c = 10.123 Å, α = 66.44°, β = 74.06° and γ = 86.43° (Journal of Organic Chemistry, 2005; COD 4020238). The relaxed volume is 4.9% smaller. In the measured cell, the relaxed fractional coordinates put every atom but H within 0.21 Å of its measured place, and every H within 0.29 Å. A measured place of H is often rough, above all where it was found with X-rays, which hardly see H and put it too near the atom that it is bonded to."], "notes_on_the_results": {"notes": ["Through its 1 O and 5 Cl, Zr shares an edge with 1 Zr. That count leaves out C.", "The strongest bonds, judged by their lengths, form separate Zr₂H₁₆C₁₈O₂Cl₈ and CH₂Cl₂ groups, and the shortest contact between those is H–H at 2.65 Å. That joins two of one kind of part, and not parts of different kinds. Between atoms other than H it is C–Cl at 3.35 Å.", "The formation energy is relative to ω-Zr (lower in r²SCAN+rVV10 than its usual form), H₂ molecules, graphite, O₂ molecules and Cl₂ molecules.", "No moments survive from a start with parallel spins.", "The band gap is indirect, from the zone-boundary point k = (0.5, 0, 0.5) to the zone-boundary point k = (0.5, 0.5, 0.5). The least direct gap lies at a point near k = (0.53, 0.25, 0.29). Here k is in the reciprocal axes of the conventional cell."]}, "run_times": {"relaxation_and_ground_state": ["The learned potential PET-MAD, first guess at the structure, which DFT may not use (56 atoms): 30 s on 4 vCPUs (AMD EPYC).", "r²SCAN+rVV10 single point (56 atoms, 18 k-points, spin-polarised): 17 s on 16 vCPUs (AMD EPYC).", "r²SCAN+rVV10 relaxation, 2 runs (56 atoms): 22 s (60 k-points, 2 steps) and 69 s (18 k-points, 15 steps) on 16 vCPUs.", "r²SCAN+rVV10 single point with band energies, 2 runs (56 atoms, 18 k-points): 22 s (bands at 59 k-points) and 28 s (bands at 70 k-points) on 16 vCPUs (AMD EPYC).", "Together these used 44 vCPU-minutes."]}}